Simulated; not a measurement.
{"formula": "YAgMgTe3", "space_group": "P2_1/m", "property": "Seebeck coefficient against doping and temperature", "of": {"carriers": "holes"}, "method": {"name": "Boltzmann equation at a constant relaxation time, on r²SCAN's bands with spin–orbit coupling and without rVV10", "program": "The DFT code and BoltzTraP2 26.3.1", "known_error": "In our tests on 18 doped crystals with gaps under 1 eV in r²SCAN, it missed 76 measured coefficients by 24 μV/K in the median, and nine in ten by under 100. Our checks add no k-points between the lines that a note describes, so a value can occasionally be off by several times what they show, above all where many bands cross near an edge, as in a supercell."}, "notes": ["The undoped values hang on the gap, and the coefficient above all on the assumption that electrons and holes have the same relaxation time. At 300 K they hold only for a perfect crystal, since a real one's defects can outnumber so few carriers.", "Each mass is that of one parabolic band with as many holes and the same conductivity or Seebeck coefficient. Those are of the holes alone, and count the undoped crystal's own among them.", "The values without an axis are for grains of all orientations side by side. In so low a symmetry the axes are the conductivity's principal ones, which are found anew at each doping and temperature.", "While one sign of carrier conducts, the coefficient depends on how the relaxation time changes with energy, and not on its length. The second set of values has scattering in proportion to the density of states, which in doped crystals missed measurements by more, nearly always falling short, and sometimes had the wrong sign.", "Doping only moves the Fermi level in the static crystal's bands, which is crude at 10²¹ per cm³. Phonon drag and polarons are left out, and whether the crystal can be so doped or so heated isn't calculated.", "The remaining notes are on the crystal's structure and ground state.", "r²SCAN+rVV10 puts Cu's and Ag's filled d levels too high, so such a compound's gap is typically 0.6 to 1.1 eV too narrow, and can close.", "With spin–orbit coupling a gap in r²SCAN+rVV10 is usually too narrow, so it needn't be nearer the real one than the gap without."], "caution": "Some of these results are doubtful; see the notes after them.", "values": {"net_doping_per_cm3": [1e+18, 1e+19, 1e+20, 1e+21], "seebeck_coefficient_microvolt_per_K": {"300 K": [408, 220, 91, 40], "600 K": [510, 346, 182, 77], "900 K": [-76, 365, 248, 110]}, "seebeck_coefficient_with_scattering_by_density_of_states_microvolt_per_K": {"300 K": [339, 151, 11, 2], "600 K": [406, 247, 74, 13], "900 K": [-225, 218, 133, 29]}, "seebeck_coefficient_by_axis_microvolt_per_K": {"best conducting": {"300 K": [403, 214, 71, 42], "600 K": [502, 323, 155, 81], "900 K": [-310, 372, 230, 120]}, "second": {"300 K": [410, 224, 110, 38], "600 K": [518, 363, 198, 74], "900 K": [64, 341, 255, 103]}, "third": {"300 K": [435, 250, 136, 40], "600 K": [525, 402, 230, 74], "900 K": [366, 381, 280, 102]}}, "conductivity_over_relaxation_time_1e18_per_ohm_m_s": {"300 K": [0.058, 0.55, 3.8, 20], "600 K": [0.039, 0.37, 3.1, 18], "900 K": [0.14, 0.3, 2.5, 17]}, "conductivity_over_relaxation_time_by_axis_1e18_per_ohm_m_s": {"best conducting": {"300 K": [0.11, 1.1, 6.7, 23], "600 K": [0.068, 0.65, 4.9, 23], "900 K": [0.21, 0.45, 3.7, 22]}, "second": {"300 K": [0.041, 0.39, 2.9, 19], "600 K": [0.03, 0.29, 2.5, 17], "900 K": [0.17, 0.25, 2.1, 15]}, "third": {"300 K": [0.019, 0.19, 1.8, 17], "600 K": [0.019, 0.18, 1.8, 15], "900 K": [0.055, 0.19, 1.6, 13]}}, "undoped_seebeck_coefficient_microvolt_per_K": {"300 K": -219, "600 K": -221, "900 K": -201}, "undoped_seebeck_coefficient_with_scattering_by_density_of_states_microvolt_per_K": {"300 K": -177, "600 K": -301, "900 K": -298}, "undoped_seebeck_coefficient_by_axis_microvolt_per_K": {"best conducting": {"300 K": -843, "600 K": -501, "900 K": -373}, "second": {"300 K": 248, "600 K": -1, "900 K": -74}, "third": {"300 K": 533, "600 K": 319, "900 K": 267}}, "undoped_conductivity_over_relaxation_time_1e18_per_ohm_m_s": {"300 K": 1.3e-05, "600 K": 0.012, "900 K": 0.16}, "undoped_conductivity_over_relaxation_time_by_axis_1e18_per_ohm_m_s": {"best conducting": {"300 K": 1.7e-05, "600 K": 0.018, "900 K": 0.25}, "second": {"300 K": 1.7e-05, "600 K": 0.014, "900 K": 0.17}, "third": {"300 K": 3.8e-06, "600 K": 0.0037, "900 K": 0.047}}, "undoped_carriers_of_each_sign_per_cm3": {"300 K": 88000000000000.0, "600 K": 1e+17, "900 K": 1.6e+18}, "fermi_level_below_the_valence_band_top_eV": {"300 K": [-0.06, 0.01, 0.11, 0.3], "600 K": [-0.19, -0.07, 0.07, 0.28], "900 K": [-0.3, -0.18, 0.01, 0.26]}, "conductivity_mass_in_electron_masses": {"300 K": [0.48, 0.51, 0.74, 1.4], "600 K": [0.74, 0.76, 0.92, 1.5], "900 K": [1.0, 1.0, 1.1, 1.7]}, "seebeck_mass_in_electron_masses": {"300 K": [0.52, 0.53, 0.69, 1.3], "600 K": [0.72, 0.74, 0.88, 1.3], "900 K": [0.95, 0.96, 1.0, 1.3]}, "highest_power_factor_over_relaxation_time_1e10_W_per_m_K2_s": {"300 K": 4.2, "600 K": 12, "900 K": 21}, "doping_at_that_power_factor_per_cm3": {"300 K": 5e+20, "600 K": 4e+20, "900 K": 6e+20}, "seebeck_coefficient_at_that_power_factor_microvolt_per_K": {"300 K": 61, "600 K": 111, "900 K": 138}, "with_a_coefficient_of_at_least_100_microvolt_per_K": {"highest_power_factor_over_relaxation_time_1e10_W_per_m_K2_s": {"300 K": 3.1}, "doping_at_that_power_factor_per_cm3": {"300 K": 4e+19}, "seebeck_coefficient_at_that_power_factor_microvolt_per_K": {"300 K": 136}}, "gap_of_these_bands_eV": 0.61}, "structure": {"cell": {"a": 8.394, "b": 4.189, "c": 9.517, "beta": 103.34}, "sites": [["Ag", "2e", 0.0858, 0.25, 0.0785], ["Y", "2e", 0.1922, 0.25, 0.7458], ["Mg", "2e", 0.667, 0.25, 0.6679], ["Te", "2e", 0.0859, 0.25, 0.3707], ["Te", "2e", 0.5834, 0.25, 0.3547], ["Te", "2e", 0.7197, 0.25, 0.9936]], "relaxed_in": "r²SCAN+rVV10", "starting_structure": "a calculated one from the Alexandria database"}, "ground_state": {"method": "r²SCAN+rVV10", "program": "dft", "energy_above_hull_meV_per_atom": 47, "magnetic_order": "none"}, "notes_on_the_results": {"notes": ["The undoped crystal's own electrons and holes change the coefficient by 10 μV/K or more up to 10¹⁸ per cm³ at 600 K and up to 10¹⁹ at 900 K, and the second set's often at heavier doping and lower temperature too. Those values, of which some even have their sign reversed, hang on the gap, and on giving electrons and holes the same relaxation time. r²SCAN usually makes a gap too narrow. HSE06 gives these bands a gap of 0.89 eV.", "The bands have a gap of 0.61 eV, against a gap of 0.78 eV without spin–orbit coupling.", "Within 0.3 eV of their top, the valence bands have maxima at Γ (one valley) and at Γ (one valley, 0.25 eV lower).", "The sums count the calculated bands' states within 1.2 eV of the band edges, with BoltzTraP2's limit on the Fermi function's argument (fd._FD_XMAX) set to 60. For the second set, our script finds the mean squared velocity at each energy in bins of 0.005 meV, on up to eight randomly shifted k-meshes.", "BoltzTraP2 interpolated the bands from 634 k-points that symmetry leaves distinct, and misses further points near the edges by about 1 meV. The crystal's lattice planes lie up to 9.3 Å apart, so each k-point near a band edge was put on a line of 16 across the zone, at right angles to those planes. As a check, the sums were repeated with lines of half as many, and with a Fourier series that is smoother from one line to the next, each time with other random shifts. That changes the given tables of Seebeck coefficients and conductivities by 2% or less, with a coefficient's size taken as at least 86 μV/K and at most 500.", "The highest power factor is sought among the dopings of 10¹⁷ to 10²¹ per cm³ that give the coefficient the carriers' own sign, and leave the Fermi level within 0.5 eV of the gap. At 300 K its coefficient is under 100 μV/K in size, so the carriers' own conduction of heat would leave a poor thermoelectric."]}, "run_times": {"this_property": ["r²SCAN single point, 2 runs (12 atoms): 15 s (30 k-points) and 25 s (120 k-points) on 4 vCPUs (AMD EPYC).", "r²SCAN single point with band energies (12 atoms, 72 k-points, bands at 141 k-points): 14 s on 16 vCPUs (AMD EPYC).", "r²SCAN single point with band energies, 2 runs (12 atoms, 72 k-points): 16 s (bands at 10 k-points) and 19 s (bands at 21 k-points) on 4 vCPUs (AMD EPYC).", "r²SCAN+SOC single point with band energies, 3 runs (12 atoms, 60 k-points): from 65 s (bands at 39 k-points) to 98 s (bands at 108 k-points) on 16 vCPUs (Intel Xeon), summing to 3.9 min.", "r²SCAN+SOC single point with band energies, 2 runs (12 atoms, 60 k-points): 92 s (bands at 224 k-points) and 2.6 min (bands at 223 k-points) on 16 vCPUs (Intel Xeon).", "BoltzTraP2, band interpolation and Boltzmann transport, 3 runs (12 atoms, 9 bands): from 7 s (323 irreducible k-points) to 12 s (634 irreducible k-points) on 4 vCPUs (AMD EPYC), summing to 28 s.", "BoltzTraP2, band interpolation and search for valleys (12 atoms, 9 bands, 193 irreducible k-points): 2 s on 4 vCPUs (AMD EPYC).", "Together these used 2.3 vCPU-hours."]}}